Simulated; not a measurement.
{"formula": "HfTaC2", "space_group": "P4/mmm", "property": "orbital make-up of the electronic states", "method": {"name": "r²SCAN, with Löwdin's projections of the states", "program": "our DFT code", "known_error": "In our tests on 61 crystals, our DFT code and VASP agreed within 0.05 eV on a centre and 1 point on a share nine times in ten, but another choice of orbitals often changes a share by 10 to 60% of itself, and typically moves a centre by 0.1 eV, or by 0.3 for an early metal's d and 0.7 for a metal's p."}, "notes": ["Our DFT code projects the states on free atoms' orbitals, made orthogonal by Löwdin's method, and our own script averages over energy, so counts and shares are approximate.", "A shell's centre is the mean energy of the middle 80% of its filled states, over all its element's atoms, and its marks are the means around their 10% and 90% points. Its count includes its share of the bonds, so a formally empty shell has one too.", "Energies are from the Fermi level, and states are counted down to −17 eV. A shell may have gaps between its marks, so its centre is a mean and needn't be a level. Weight in a distant band can pull a mark far out, and the centre too.", "Densities of states are of both spins, and are converged to about 5%, except beside narrow peaks and in dips. Those at the Fermi level are averaged over about 0.1 eV, so beside a steep edge they take in its tail.", "The rest of the states lies in shells that aren't named, such as most elements' outer s, or in no orbital, as between the atoms. Most metals' empty p shells aren't projected on, so their neighbours' counts and shares take in part of that weight.", "These states are calculated without spin–orbit coupling, which would split Hf 5d and Ta 5d."], "values": {"filled_shells": {"Hf 5d": {"electrons_per_atom": 2.9, "centre_eV": null, "lower_mark_eV": null, "upper_mark_eV": -2.0}, "Ta 5d": {"electrons_per_atom": 3.6, "centre_eV": null, "lower_mark_eV": null, "upper_mark_eV": -1.6}, "C 2p": {"electrons_per_atom": 3.4, "centre_eV": -4.2, "lower_mark_eV": -6.3, "upper_mark_eV": -1.9}}, "states_at_the_fermi_level_per_eV_per_atom": 0.26, "mean_states_per_eV_per_atom_in_ranges_from_the_fermi_level": {"−1.5 to 0 eV": 0.18, "−0.3 to 0 eV": 0.24, "0 to 0.3 eV": 0.27, "0 to 1.5 eV": 0.31}, "shares_at_the_fermi_level_percent": {"Ta 5d": 42, "C 2p": 28, "Hf 5d": 25, "the rest": 4}, "states_at_the_fermi_level_per_eV_per_atom_of_its_element": {"Hf 5d": 0.26, "Ta 5d": 0.43, "C 2p": 0.14}}, "structure": {"cell": {"a": 3.216, "c": 4.529}, "sites": [["Hf", "1a", 0, 0, 0], ["Ta", "1d", 0.5, 0.5, 0.5], ["C", "1b", 0, 0, 0.5], ["C", "1c", 0.5, 0.5, 0]], "relaxed_in": "r²SCAN", "starting_structure": "a calculated one from the Open Quantum Materials Database"}, "ground_state": {"method": "r²SCAN", "program": "our DFT code", "energy_above_hull_meV_per_atom": 27, "magnetic_order": "none"}, "notes_on_the_results": {"notes": ["Part of Hf 5d lies far down, among the s bands, which pull its lower mark down to −11.7 eV, and can pull its centre too, which comes out at −5.01 eV, so neither is given as a value.", "Part of Ta 5d lies far down, among the s bands, which pull its lower mark down to −10.4 eV, and can pull its centre too, which comes out at −4.71 eV, so neither is given as a value.", "Within 1.5 eV of the Fermi level the density of states, per eV and atom and averaged over about 0.1 eV, is highest (0.38) at the upper end of that range. Within 1.5 eV of the Fermi level it is lowest (0.12) at the lower end of that range.", "The remaining notes are on the crystal's structure and ground state.", "The crystal lies 27 meV per atom above another structure of this formula, one from the Materials Project in space group R-3m."]}, "run_times": {"this_property": ["Our DFT code, r²SCAN single point with density of states (4 atoms, 968 k-points, 6,000-point k-mesh for the density of states): 17 s on 4 vCPUs (AMD EPYC)."]}}